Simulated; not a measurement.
{"formula": "Sr2YGaTe5", "space_group": "Cmc2_1", "property": "surface energy and band edges", "of": {"face": "(0 2 1)", "terminations": ["Te, with Te at 1.02 Å and 2 Sr at 1.14 Å beneath it as cut", "Te, with Te at 0.26 Å and Sr at 1.28 Å beneath it as cut"]}, "method": {"name": "r²SCAN+rVV10 on a slab", "program": "dft"}, "notes": ["The cut breaks 12.2 Sr–Te (3.30 to 3.78 Å) bonds per nm², for the two new faces together.", "The slab's two sides differ, so its energy and stress are their means, and any pair of numbers is in the order of the terminations.", "The slab is bare and stoichiometric. A learned potential (PET-OMat) chose its cut.", "The values leave out spin–orbit coupling.", "The remaining notes are on the crystal's structure and ground state.", "Without spin–orbit coupling, a narrow gap in r²SCAN+rVV10 of a compound of Sb, Te, Hg or Tl can be too wide as well as too narrow.", "With spin–orbit coupling a gap in r²SCAN+rVV10 is usually too narrow, so it needn't be nearer the real one than the gap without."], "caution": "Some of these results are doubtful; see the notes after them.", "structure": {"cell": {"a": 4.355, "b": 19.865, "c": 13.715}, "sites": [["Sr", "4a", 0, 0.1194, 0], ["Sr", "4a", 0, 0.1249, 0.3582], ["Y", "4a", 0, 0.2048, 0.6582], ["Ga", "4a", 0, 0.4404, 0.2521], ["Te", "4a", 0, 0.0438, 0.6399], ["Te", "4a", 0, 0.2937, 0.0055], ["Te", "4a", 0, 0.3134, 0.319], ["Te", "4a", 0, 0.3555, 0.6774], ["Te", "4a", 0, 0.4981, 0.9167]], "relaxed_in": "r²SCAN+rVV10", "starting_structure": "a calculated one from the Alexandria database", "slab": {"atoms": 54, "thickness_A": 24.1, "surface_cell": {"a": 4.35, "b": 17.07, "gamma": 82.7}}}, "values": {"mean_surface_energy_J_per_m2": null, "ionisation_energy_eV": null, "electron_affinity_eV": null}, "ground_state": {"method": "r²SCAN+rVV10", "program": "dft", "energy_above_hull_meV_per_atom": 9, "magnetic_order": "none"}, "notes_on_the_results": {"notes": ["As cut, the slab has an electric field inside, from a polar cut or from charge that passes between its sides, and it wasn't relaxed. Another termination of this face needn't have one. Such a field tilts a slab's levels, and makes its energy depend on its thickness. So its figures are unreliable, and none is given as a value."], "on_the_method": {"known_error": "None applies, since it gives no value."}}, "run_times": {"this_property": ["The learned potential PET-OMat, first guess at the structure, which DFT may not use (18 atoms): 12 s on 4 vCPUs (AMD EPYC).", "The learned potential PET-OMat, screening and relaxations of candidate slabs, 4 runs (at most 128 atoms): from 56 s (1 face) to 8.2 min (15 faces) on 16 vCPUs (AMD EPYC), summing to 14 min.", "r²SCAN+rVV10 relaxation in a fixed cell, 8 runs (cell with vacuum): from 42 s (36 atoms, 12 k-points, 4 steps) to 17 min (144 atoms, 4 k-points, 8 steps) on 16 vCPUs, summing to 49 min.", "r²SCAN+rVV10 single point, 25 runs: from 16 s (36 atoms, 8 k-points, cell with vacuum) to 8.5 min (144 atoms, 6 k-points, cell with vacuum) on 16 vCPUs, summing to 57 min.", "r²SCAN+rVV10 single point (108 atoms, 28 k-points, cell with vacuum): 22 min on 32 vCPUs (Intel Xeon).", "r²SCAN+rVV10 single point with band energies, 5 runs: from 14 s (18 atoms, 60 k-points, bands at 1 k-point) to 18 min (144 atoms, 6 k-points, bands at 9 k-points, cell with vacuum) on 16 vCPUs, summing to 40 min.", "r²SCAN+rVV10 single point with band energies (18 atoms, 24 k-points, bands at 1 k-point): 29 s on 4 vCPUs (Intel Xeon).", "HSE06 single point with band energies (18 atoms, 24 k-points, bands at 2 k-points): 77 s on 32 vCPUs (Intel Xeon).", "HSE06 single point, 2 runs (36 atoms, 8 k-points, cell with vacuum): 2.6 to 3.1 min each on 16 vCPUs (AMD EPYC).", "Together these used 57 vCPU-hours.", "These runs were for 8 cuts of its faces together."]}}